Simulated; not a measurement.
{"material": "P6/mmm BaAg₅(0001) on P-6m2 WN(0001)", "family": "joints between two conductors", "design": {"substrate": "WN", "film": "BaAg5", "fit": 1}, "method": "One abrupt interface between two stoichiometric slabs in vacuum, at 0 K, with the film strained to the substrate. Indices are on the axes of each space group's standard setting. Each crystal was relaxed beforehand in r²SCAN+rVV10 in VASP. The learned potential PET-MAD ranked its faces and endings, and with D3 chose the arrangement, and but for magnetic metals and some other magnets set the film's thinning and inner displacements and each slab's far face, which DFT holds as they are. r²SCAN+rVV10 in our DFT code (PAW, 480 eV, dipole correction) relaxed up to 6 Å on each side of the interface, and the same atoms of each slab alone, for up to three pairs of endings. The values are those of the pair with the highest work of separation less the cost of its two cuts, which is the potential's less what the bare slabs gain in DFT.", "check_against_measurements": {"summary": "The works were compared with published values for 30 pairs. The 6 pairs of solid elements, whose values rest on estimated surface energies, were 0.27 J/m² off (root mean square), but the 24 of a metal on a carbide, nitride or boride, mostly measured as liquid drops and then raised by 28% (the median by which the solid metals' calculated surface energies exceed their liquids' measured surface tensions), were 1.3 J/m² too high on average, and their differences hardly beat predicting none (1.15 against 1.26 J/m²). The work functions of 41 faces, nearly all of elements, were 0.31 eV off, and 0.11 eV too low on average. Works between other compounds, and the distance, are unchecked. About a fifth of the library was added after this comparison: most of its magnets, ordered alloys and semimetals, every crystal of over 24 atoms, and those with Pr, Nd or a noble gas.", "properties": {"work of separation": {"bar": "missed, with an error in a change of 1.18 J/m², against a bar of 0.45 and 1.44 for predicting no change", "least_change_taken_as_resolved": "1.45 J/m²"}, "contact potential": {"bar": "missed, with an error in a change of 0.41 eV, against a bar of 0.30 and 0.82 for predicting no change", "least_change_taken_as_resolved": "0.45 eV"}}}, "warnings": ["Nothing tests how far the two crystals would react in time, or whether this interface could be grown. Other faces, endings or oxygen contents can give very different values."], "substrate": {"formula": "WN", "space_group": "P-6m2", "lattice_lengths_A": [2.845, 2.845, 2.888], "face": "(0001)", "cells_in_the_ending": 1, "outer_planes_before_relaxing": "W, N at 1.4 Å, W at 2.9 Å", "on_the_relaxed_bare_face": "each element's outermost atom lies at a depth of 0.0 Å for W and 1.4 Å for N", "bare_work_function_eV": 5.26}, "film": {"formula": "BaAg5", "space_group": "P6/mmm", "lattice_lengths_A": [5.825, 5.825, 4.541], "face": "(0001)", "cells_in_the_ending": 1, "outer_planes_before_relaxing": "Ag₃, BaAg₂ at 2.3 Å", "on_the_relaxed_bare_face": "each element's outermost atom lies at a depth of 0.0 Å for Ag and 2.1 Å for Ba", "note": "The lattice lengths are the unstrained crystal's, and the bare levels the strained film's.", "bare_work_function_eV": 4.21}, "fit": "1 cell of BaAg₅(0001) on 4 of WN(0001), with [2-1-10] along [11-20], in 28.0 Å² and 50 atoms; the film is strained by −2.3% and −2.3% in the plane and +2.3% along its normal", "values": {"work_of_separation_J_per_m2": 3.28, "shortest_distance_across_A": 2.83, "contact_potential_eV": -1.05}, "standard_errors": {"work_of_separation_J_per_m2": 0.18, "contact_potential_eV": 1.67, "shortest_distance_across_A": 0.34}, "definitions": {"work_of_separation_J_per_m2": "The energy to part the interface into two relaxed slabs, with the film still strained.", "shortest_distance_across_A": "The shortest distance between an atom of the substrate and one of the film.", "contact_potential_eV": "The film's work function less the substrate's, on the bare faces that join.", "standard_errors": "Rough allowances for tied endings, a field in a slab, charge in r²SCAN's bands or a semimetal's gap on the k-mesh. They aren't statistical, and leave out the method's own error."}, "search": ["the learned potential PET-MAD, with D3's dispersion, relaxed 32 placings of 4 pairs of endings, and has a work of separation of 2.97 J/m² for this one", "WN ends, before relaxing and in one cell of its face, in W, N at 1.4 Å, W at 2.9 Å", "BaAg₅ ends, before relaxing and in one cell of its face, in Ag₃, BaAg₂ at 2.3 Å"], "other_endings": ["in the same DFT with WN ending in N, W at 1.4 Å, N at 2.9 Å and BaAg₅ ending in BaAg₂, Ag₃ at 2.3 Å, which ranks 0.22 J/m² behind: contact potential −4.38 eV and work of separation 3.08 J/m², with a bare work function of 7.13 eV for WN, a bare work function of 2.75 eV for BaAg₅ and Ag–N nearest across (its joined cell's furthest atom, of N, moved 0.27 Å)", "in the same DFT with BaAg₅ ending in BaAg₂, Ag₃ at 2.3 Å, which ranks 0.37 J/m² behind: contact potential −2.51 eV and work of separation 2.91 J/m², with a bare work function of 2.75 eV for BaAg₅ and Ag–W nearest across (its joined cell's furthest atom, of Ba, moved 0.38 Å)", "another pair of endings ties with the first, in this ranking or in the potential's alone, so its values could have come first"], "bonding": "shortest distance across 2.83 Å (Ag–W, the film's atom first); contacts within 1.17 times their covalent radii and 0.7 Å of both atoms' shortest: Ag–W 32.1 per nm² at 2.83–2.90 Å", "structure": {"cell_A": [[5.69, 0.0, 0.0], [-2.845, 4.927, 0.0], [0.0, 0.0, 38.4]], "symbols": "N W N W N W N W N W N W N W N W N W N W N W N W N W N W N W N W Ba Ag Ag Ag Ag Ag Ba Ag Ag Ag Ag Ag Ba Ag Ag Ag Ag Ag", "substrate_atoms": 32, "positions_from_the_learned_potential_A": [[0.01, 1.65, 7.14], [0.01, 0.0, 8.27], [0.0, 1.64, 9.81], [0.0, 0.0, 11.18], [-0.0, 1.64, 12.61], [-2.84, 4.93, 14.05], [-0.01, 1.64, 15.43], [2.82, 4.91, 16.88], [-1.42, 4.11, 7.14], [-1.42, 2.47, 8.27], [-1.42, 4.11, 9.81], [-1.42, 2.47, 11.18], [-1.42, 4.11, 12.61], [4.26, 2.46, 14.05], [-1.43, 4.1, 15.43], [4.26, 2.46, 16.88], [2.85, 1.65, 7.14], [2.85, 0.0, 8.27], [2.85, 1.64, 9.81], [2.85, 0.0, 11.18], [2.84, 1.64, 12.61], [-0.01, 4.93, 14.05], [2.84, 1.64, 15.43], [0.02, 4.91, 16.88], [1.43, 4.11, 7.14], [1.43, 2.47, 8.27], [1.42, 4.11, 9.81], [1.42, 2.47, 11.18], [1.42, 4.11, 12.62], [1.42, 2.46, 14.05], [1.42, 4.1, 15.43], [1.42, 2.48, 16.88], [1.41, 4.1, 31.26], [4.26, 2.47, 30.82], [1.41, 0.82, 30.82], [-1.42, 4.1, 28.52], [-0.0, 1.64, 28.52], [2.84, 1.64, 28.53], [1.42, 4.1, 26.21], [4.26, 2.46, 26.21], [1.42, 0.81, 26.21], [-1.43, 4.1, 23.89], [-0.0, 1.63, 23.89], [2.84, 1.63, 23.89], [1.41, 4.1, 21.48], [4.26, 2.46, 21.59], [1.42, 0.81, 21.57], [-1.44, 4.09, 19.26], [-0.01, 1.64, 19.26], [2.84, 1.64, 19.26]], "relaxed_positions_A": [[0.01, 1.65, 7.14], [0.01, 0.0, 8.27], [0.0, 1.64, 9.81], [0.0, 0.0, 11.18], [-0.0, 1.65, 12.62], [-2.83, 4.93, 14.06], [-0.0, 1.65, 15.48], [2.82, 4.92, 16.89], [-1.42, 4.11, 7.14], [-1.42, 2.47, 8.27], [-1.42, 4.11, 9.81], [-1.42, 2.47, 11.18], [-1.42, 4.11, 12.62], [4.27, 2.46, 14.07], [-1.42, 4.1, 15.48], [4.27, 2.47, 16.95], [2.85, 1.65, 7.14], [2.85, 0.0, 8.27], [2.85, 1.64, 9.81], [2.85, 0.0, 11.18], [2.84, 1.65, 12.62], [-0.01, 4.94, 14.06], [2.86, 1.64, 15.48], [0.03, 4.91, 16.89], [1.43, 4.11, 7.14], [1.43, 2.47, 8.27], [1.42, 4.11, 9.81], [1.42, 2.47, 11.18], [1.42, 4.11, 12.64], [1.43, 2.45, 14.06], [1.43, 4.1, 15.48], [1.42, 2.49, 16.89], [1.42, 4.11, 31.24], [4.27, 2.47, 30.8], [1.41, 0.82, 30.8], [-1.42, 4.1, 28.5], [0.0, 1.64, 28.5], [2.85, 1.64, 28.51], [1.42, 4.1, 26.19], [4.27, 2.46, 26.19], [1.42, 0.82, 26.19], [-1.42, 4.11, 23.87], [-0.0, 1.64, 23.88], [2.84, 1.64, 23.87], [1.41, 4.11, 21.23], [4.27, 2.46, 21.59], [1.4, 0.83, 21.58], [-1.43, 4.1, 19.26], [-0.02, 1.65, 19.26], [2.84, 1.65, 19.26]], "largest_force_eV_per_A": 0.056}, "run_times": ["structure search with the learned potential PET-MAD and D3 (50 atoms): 131 s on 16 vCPUs (AMD EPYC).", "r²SCAN+rVV10 relaxation of a slab in our DFT code, 7 runs (18 to 50 atoms): 42 to 570 s each on 16 vCPUs (Intel Xeon).", "r²SCAN+rVV10 single point of a slab in our DFT code, 7 runs (18 to 50 atoms): 55 to 353 s each on 16 vCPUs (Intel Xeon)."]}